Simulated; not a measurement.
{"compound": "Ti(C5H4tBu)(C5H7N2)Cl2", "formula": "C14H20Cl2N2Ti", "g_per_mol": 335.1, "ligands_with_charges_guessed_from_their_bond_lengths": {"C5H4tBu": "CC(C)(C)c1cc[cH-]c1, bound by 5 C", "C5H7N2": "Cc1cc(C)[n-]n1, bound by 2 N", "Cl": "[Cl-], bound by 1 Cl"}, "crystal": "The start is a measured structure (at 123 K, Nomura et al., 2011, doi:10.1021/ma200018z; COD 1501787). As it's used here, it's in P-1 and is made of molecules, with 2 C14H20Cl2N2Ti in a primitive cell.", "method": "Plane-wave PAW DFT in VASP 6.6.1, at 520 eV, without spin–orbit coupling. rev-vdW-DF2 relaxed the crystal, with its cell and in its starting symmetry unless a mode at Γ proved clearly unstable, and the free molecule. r²SCAN-D4, r²SCAN+rVV10 and, in all but the dearest crystals, PBE0-D4 are single points on those structures. The compound is taken to stay this crystal and to evaporate whole: melting, other crystal forms, the loss of a ligand and decomposition weren't calculated, so a value doesn't show that it can be sublimed. Each molecule is in a cube that keeps it over 9 Å from its images, with a dipole correction. The crystal's k-mesh is 3×2×2 for its energies, in a primitive cell of 6.6×10.0×11.9 Å. PBE0's exact exchange is cut off at 7 Å in both phases. No larger or smaller molecule was tried in the vapour. Every method shares rev-vdW-DF2's harmonic vibrations. The crystal has no thermal expansion or disorder, which overstates the entropy of sublimation and the pressure. The gas is ideal, with one conformer and any mirror image. Above its melting point the real pressure is the liquid's, which is lower. The vibrations come from finite differences, of 0.007 Å in the gas and 0.007 Å in the crystal, in a cell of 156 atoms at one k-point, with Phonopy and no dipole–dipole correction. Imaginary modes count as real, and none as under 8 cm⁻¹. By our own approximation, each group that can turn has a weak further spring, so that its entropy tends to a free rotor's and doesn't grow without limit.", "known_errors": ["In a check against measurements, rev-vdW-DF2 met our marks for enthalpies and temperatures, but missed our mark for changes between like compounds. They're mostly halides, carbonyls, cyclopentadienyls and β-diketonates, with no amide or alkoxide. Some vibrations, single points and gases' shapes were redone after its first scores.", "On 69 measured crystals the enthalpy's mean error was 13% in rev-vdW-DF2, 13% in r²SCAN-D4, 19% in r²SCAN+rVV10 and 11% in PBE0-D4, with biases of +8%, +3%, +17% and +3%. Part of that is the measurements', as two of one compound differ by 13% on average, in the 39 that have several. In rev-vdW-DF2 the change between 92 like pairs was off by 14 kJ/mol (81% of its mean size), with the right sign in 40 of the 53 changes of 10 kJ/mol or more.", "On 29, the kelvins at which a measured pressure is reached were off by 8%, 12%, 8% and 12%, in that order of methods, and the pressures by a mean 1.0, 1.6, 1.0 and 1.7 powers of ten. For the 16 metal-organics, hypothetical packings included, log10 of the calculated pressure over the measured one averaged +1.2, +1.9, +0.1 and +2.4, and 9 M(acac)3's entropies of sublimation were 12 to 20% too high, which r²SCAN+rVV10's high enthalpies offset.", "Hypothetical packings were off by 24% in 25 enthalpies and 15% in 6 temperatures, in rev-vdW-DF2. The worst temperature, ZrBr4's, was off by -44%.", "A second DFT program, our DFT code, repeated 44 early crystals' static energies on the same structures. It differed by a mean 1.5% in r²SCAN+rVV10, but was always lower in rev-vdW-DF2: by 4 to 7% for compounds with carbon, and by up to 18% for halides.", "In small crystals, 680 eV (six tested) or finer grids (five) moved the static energies by 0.6% at most. Another 3 Å on the least vacuum and the mesh's least repeat (eleven) moved them by up to 0.3%, or 2% in SbI3. A larger cell for the vibrations moved six crystals' entropies by up to 1.6%, and their lowest optical modes by up to 7%, but in 39 whose first cell had forces of over 0.04 eV/Å it moved the entropy by up to 6%, and in 17 of those a low mode by 10 to 58%. ", "For a random 30 early molecules of over 35 atoms, a longer search of the gas's shapes, from another seed, gained at most 0.6 kJ/mol (0.3% of the static energy). "], "spin": {"net_unpaired_electrons": "0", "about": "No other spin of the crystal's own molecule was calculated."}, "sublimation": [{"change": "Ti(C5H4tBu)(C5H7N2)Cl2, crystal → Ti(C5H4tBu)(C5H7N2)Cl2, gas", "static_energy_kJ_per_mol": {"rev-vdW-DF2": 130.4, "r²SCAN-D4": 115.4, "r²SCAN+rVV10": 134.1, "PBE0-D4": 115.7, "range": "18.7 kJ/mol, 15% of their mean size"}, "enthalpy_at_298_K_kJ_per_mol": {"rev-vdW-DF2": 125.1, "r²SCAN-D4": 110.1, "r²SCAN+rVV10": 128.8, "PBE0-D4": 110.4, "range": "18.7 kJ/mol, 16% of their mean size"}, "entropy_at_298_K_and_1_bar_J_per_mol_K": 245, "zero_point_change_kJ_per_mol": -4.4}], "vapour_pressure_over_the_crystal": {"°C": [25, 100, 150, 200], "log10_Pa": {"r²SCAN-D4": [-1.5, 2.4, 4.2, 5.6], "r²SCAN+rVV10": [-4.8, 1.9, 3.5], "PBE0-D4": [-1.5, 5.5]}, "K_at_which_it_is_133_Pa_(1_Torr)": {"rev-vdW-DF2": 418, "r²SCAN-D4": 367, "r²SCAN+rVV10": 431, "PBE0-D4": 368, "range": "64 K, 16% of their mean size"}}, "parts_of_the_first_static_energy_kJ_per_mol": {"parting_the_rigid_molecules_in_rev-vdW-DF2": 139.4, "their_relaxing_in_the_gas_in_rev-vdW-DF2": -9.0, "the_D4_term_of_r²SCAN-D4": 68.6, "the_D4_term_of_PBE0-D4": 115.4}, "in_rev-vdW-DF2": {"mean_bonds_Å": {"measured": {"Ti–Cl": 2.305, "Ti–N": 1.996, "Ti–C": 2.364}, "relaxed_crystal": {"Ti–Cl": 2.308, "Ti–N": 2.009, "Ti–C": 2.375}, "gas": {"Ti–Cl": 2.272, "Ti–N": 2.037, "Ti–C": 2.38}}, "crystal": {"density_g_per_cm3": 1.443, "short_contacts_between_molecules_Å": {"C···H": 2.6, "C···C": 3.23, "Cl···H": 2.78, "Ti···C": 4.08}, "lowest_optical_modes_at_Γ_cm-1": "33 34 37 41 43 49 56 59 60 64 70 76", "space_group": "P-1", "hall_symbol": "-P 1", "cell_Å_and_degrees": [6.633, 9.986, 11.923, 89.067, 83.699, 79.283], "fractional_sites": "Ti 0.0232 0.2261 0.8040; Cl 0.7836 0.3692 0.7095; Cl 0.7781 0.1395 0.9210; N 0.1417 0.3838 0.8551; N 0.1472 0.2848 0.9364; C 0.2801 0.4525 0.0002; C 0.2246 0.4864 0.8914; C 0.2337 0.3227 0.0244; C 0.2534 0.6080 0.8216; C 0.2713 0.2338 0.1243; C 0.2829 0.4051 0.5668; C 0.1086 0.2661 0.4476; C 0.4875 0.1992 0.4633; C 0.2758 0.2601 0.5278; C 0.1279 0.9994 0.7407; C 0.2943 0.0396 0.7886; C 0.0923 0.0792 0.6428; C 0.3628 0.1428 0.7189; C 0.2399 0.1674 0.6273; H 0.3421 0.5158 0.0560; H 0.1531 0.6215 0.7532; H 0.4146 0.5959 0.7825; H 0.2204 0.7005 0.8746; H 0.4362 0.2152 0.1369; H 0.2267 0.1347 0.1124; H 0.1854 0.2822 0.2020; H 0.1325 0.4539 0.6096; H 0.3207 0.4673 0.4930; H 0.4013 0.4039 0.6249; H 0.1132 0.1655 0.4094; H 0.1357 0.3382 0.3790; H 0.9532 0.3021 0.4911; H 0.4899 0.0953 0.4328; H 0.6129 0.1956 0.5175; H 0.5193 0.2633 0.3896; H 0.0390 0.9242 0.7752; H 0.3532 0.0028 0.8673; H 0.9700 0.0759 0.5896; H 0.4856 0.1966 0.7353"}, "gas": {"Ti(C5H4tBu)(C5H7N2)Cl2": {"search": "The learned potential OrbMol-v2 relaxed 24 shaken starts, with any groups turned, and no other isomer tried. DFT relaxed the shape that it has in the crystal's start, and the potential's lowest. The second ended lower, by 2.8 kJ/mol. One ring was then turned halfway to its next atom and it was relaxed again, which gained under 0.3 kJ/mol, if anything.", "ligand_atoms_at_bonding_distance": "Ti has 5 C and 2 Cl and 2 N", "dipole_D": 5.4, "symmetry_within_0.3_Å": {"symmetry_number": 1, "is_chiral": true}, "lowest_modes_cm-1": "16 36 43 55 72 80 88 101 123 135 141 181", "structure_Å": "Ti 0.589 -0.572 -0.539; Cl 2.336 -0.570 -1.978; Cl -0.710 -2.107 -1.615; N 0.368 1.451 -0.672; N -0.843 0.844 -0.817; C -1.132 3.023 -1.106; C 0.230 2.775 -0.840; C -1.779 1.777 -1.084; C 1.387 3.712 -0.742; C -3.213 1.424 -1.297; C -2.479 -0.806 1.836; C -1.287 1.288 2.558; C -1.145 -0.782 3.960; C -1.216 -0.247 2.511; C 2.244 -0.891 1.118; C 1.619 -2.142 0.880; C 1.277 -0.022 1.682; C 0.270 -2.040 1.306; C 0.041 -0.726 1.809; H -1.586 3.988 -1.321; H 2.329 3.176 -0.926; H 1.446 4.175 0.257; H 1.298 4.524 -1.477; H -3.783 1.470 -0.354; H -3.303 0.404 -1.697; H -3.683 2.122 -2.004; H -3.375 -0.455 2.371; H -2.494 -1.907 1.853; H -2.548 -0.484 0.787; H -0.432 1.713 3.106; H -2.202 1.598 3.086; H -1.309 1.729 1.551; H -1.107 -1.882 3.973; H -2.035 -0.461 4.525; H -0.251 -0.402 4.477; H 3.265 -0.626 0.858; H 2.071 -3.003 0.394; H 1.441 1.021 1.938; H -0.475 -2.826 1.221"}}}, "run_times": ["r²SCAN single point on a molecule, to choose its spin, in VASP (39 atoms): 86 s on 16 vCPUs (AMD EPYC).", "rev-vdW-DF2 relaxation of a crystal and its cell in VASP (78 atoms): 1,381 s on 16 vCPUs (AMD EPYC).", "rev-vdW-DF2 force constants of a crystal by finite differences in VASP, 3 runs (156 atoms): 4,562 to 5,208 s each on 16 vCPUs (AMD EPYC).", "phonons and free energies from the force constants, in Phonopy (78 atoms): 3 s on 4 vCPUs (Intel Xeon).", "single points on a crystal, up to r²SCAN+rVV10, in VASP (78 atoms): 675 s on 16 vCPUs (AMD EPYC).", "single points on a crystal, up to PBE0, in VASP (78 atoms): 3,293 s on 32 vCPUs (AMD EPYC).", "rev-vdW-DF2 single point on a molecule in its crystal's shape, in VASP (39 atoms): 135 s on 16 vCPUs (AMD EPYC).", "a search of a molecule's shapes, with the learned potential OrbMol-v2 (39 atoms): 110 s on 8 vCPUs (Intel Xeon).", "rev-vdW-DF2 relaxation of a molecule in VASP, 3 runs (39 atoms): 1,003 to 1,738 s each on 16 vCPUs (AMD EPYC).", "rev-vdW-DF2 force constants of a molecule by finite differences in VASP, 6 runs (39 atoms): 1,272 to 1,909 s each on 16 vCPUs (AMD EPYC).", "single points on a molecule, up to r²SCAN+rVV10, in VASP (39 atoms): 323 s on 16 vCPUs (AMD EPYC).", "single points on a molecule, up to PBE0, in VASP (39 atoms): 211 s on 16 vCPUs (AMD EPYC)."]}